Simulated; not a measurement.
{"formula": "GaN", "crystal": "GaN", "space_group": "P6_3mc", "property": "how much a point defect lowers the lattice thermal conductivity", "of": {"defect": "Ta on Ga's site", "site": "2b (0.3333, 0.6667, 0)", "charge": 2, "unpaired_electrons": 0, "guest's_distance_from_that_site_in_r²SCAN_Å": 0.03, "masses_amu": {"Ta": 180.9, "Ga": 69.7}, "1e20_per_cm3_as_percent_of_the_atoms": 0.11}, "series": ["Defects on Ga's site in GaN, at a charge of +2, as scatterers of heat", "Ta on Ga's site in GaN, at each charge, as a scatterer of heat", "Ta on Ga's site in different crystals, at a charge of +2, as a scatterer of heat"], "method": {"programs": "VASP 6.6.1 for the forces, phono3py 4.13 for three-phonon scattering and the Boltzmann equation, FourPhonon 1.3 for four-phonon scattering, and our own scripts for the sum over the three lowest branches, isotope scattering (by Tamura's formula), relaxations, force constants and T-matrix", "steps": ["The defect's spin and starting structure were taken from a separate search of ours in VASP, among several structures. By that search's energies in r²SCAN, set against HSE06's band edges, this is its stable charge for Fermi levels from 0 to 2.81 eV above the valence-band top, in a gap of 3.21 eV.", "It was relaxed in r²SCAN in supercells of 72 and 192 sites, and from r²SCAN's structure in HSE06 and in PBEsol in 72, each at that method's own lattice constants, in a uniform background charge. Since one k-point can distort a defect in the small supercell, r²SCAN relaxed it there with 3 symmetric ones, and the force that one alone then leaves was taken out of the other two methods' relaxations. Its distances and stretching constants are given for the large supercell in r²SCAN, and for the small one in the other two.", "In each of those, force constants were calculated for the guest and its first neighbours, and for any far-moved or spin-bearing atoms and their neighbours, by moves of ±0.02 Å, with symmetry used for equivalent atoms. In r²SCAN's small supercell that was done for the nearest 18 atoms, out to about the second neighbours, and every method takes the outer ones' part from there. HSE06 and PBEsol take the change from the small supercell to the large one from r²SCAN. Further out, to about 9 Å, the change in the force constants comes from the defect's strain and the pure crystal's third-order constants.", "Each phonon's rate of scattering is the T-matrix's, which holds to all orders for one defect in an endless crystal (after Mingo and others, 2010). It's averaged over the defect's orientations, multiplied by the concentration, and added to the phonon's other rates. A rate that is given for a frequency is a weighted mean over the phonons within about 12% of it, each scaled to it as the fourth power (or within about 20% and as the square, for the pure crystal's). So near a sharp resonance it can be far from the rate at that very frequency. Mass and bonds interfere, so their separate parts don't add up to the whole. A resonance here is a frequency at which one scattering channel's phase shift rises through an odd multiple of π/2, where that channel scatters as strongly as it can. It may be sharp or very broad, and is counted only if the shift goes on by at least 0.1π before it falls back. The shifts are found with the crystal's spectrum smoothed over about 0.2% of its highest frequency, so a resonance that needs a sharper feature of that spectrum, such as a flat band's edge, isn't counted. In 200 tests on coarser grids of frequencies and wavevectors, 96% gave the same result within 3%. In the others the lowest resonance moved by up to 60%, or was found on only one grid.", "The pure crystal was relaxed in each method, at 0 K and with no thermal expansion. HSE06's was relaxed in r²SCAN with the hybrid's change in the forces and stress added, as found in a supercell of 72 atoms.", "Its harmonic force constants come from moving each atom by ±0.02 Å, in r²SCAN in a supercell of 192 atoms. HSE06's and PBEsol's are those, plus the method's own difference from r²SCAN in 72 atoms. Each supercell has one k-point, away from Γ, and a cutoff of 420 eV. The dipoles' long-range part has VASP's Born charges in PBEsol, and the electronic permittivity in r²SCAN from our DFT code. It's multiplied by 1.05 in HSE06 and 0.91 in PBEsol, as fitted to their distant force constants.", "Its third- and fourth-order constants were fitted to the forces in small, randomly shaken supercells, in r²SCAN and in PBEsol. HSE06 has no fit of its own. It takes r²SCAN's, with the third order multiplied by 0.99, the ratio of the two methods' cubic forces in one shaken supercell.", "The conductivity is the lattice's alone, with three-phonon, four-phonon and natural isotope scattering, and is a mean over directions unless one is named. Relaxation times were summed over a mesh of 10,935 wavevectors, except in the three lowest branches, which our own script summed over 6,000 distinct ones that crowd towards Γ. There the three- and four-phonon rates are interpolated, with the three-phonon ones near Γ calculated on meshes two and four times as fine. For longer waves than were calculated, both are taken to fall as the square of the frequency. What the full solution of the Boltzmann equation adds to the relaxation times' result was taken from a mesh of 2,025 wavevectors, and the tunnelling between branches was added."], "known_error": "This method missed our pass mark against measurements at 300 K. For 11 impurities that give few free carriers, r²SCAN's added thermal resistivity is typically off by a factor of 1.6, either way, where the mark was 1.5. The worst three are off by 2.5 to 3, and the conductivity itself typically by 22%. Of 21 pairs of their samples that differ clearly, 15 are in the right order. A twelfth impurity gave no result. It's much worse for dopants that give free carriers. For five in Si, 3C-SiC and GaN, the measured added resistivity is typically four times r²SCAN's, and can be far more, probably because the carriers' own scattering is left out. So these values aren't those of a crystal with that many free carriers. The change in the force constants is cut off beyond the nearest atoms, in every method alike. Against r²SCAN's own forces for a frozen sound wave, on ten dopants, that put the bonds' part of the scattering off by about 10% in the middle of the acoustic band, and by a typical factor of 1.5 (2.7 at worst) at the lowest frequencies tested, either way. Against published calculations of 12 defects, r²SCAN's added resistivity is within 40% for nine. For three shallow dopants it's about two to four times smaller than theirs, which we haven't explained."}, "results": {"r²SCAN": {"mean_conductivity_at_300_K_without_free_carriers_W_per_m_K": {"pure": 236, "1e17 per cm³": 236, "1e18 per cm³": 231, "1e19 per cm³": 194, "1e20 per cm³": 98.1, "1e21 per cm³": 32.2}, "defects_per_cm3_that_lower_it_by": {"a tenth": 4.8e+18, "half": 6.3e+19}, "with_1e20_defects_per_cm3": {"fall_at_300_K_percent": 58, "added_thermal_resistivity_at_300_K_m_K_per_kW": 6.0, "conductivity_at_300_K_with_part_of_the_scattering_W_per_m_K": {"the change of mass alone": 113, "the change of the bonds alone": 160}, "other_conductivities_W_per_m_K": {"across c, at 300 K": {"pure": 234, "with_defects": 98.3}, "along c, at 300 K": {"pure": 241, "with_defects": 97.6}, "at 200 K": {"pure": 388, "with_defects": 134}, "at 400 K": {"pure": 169, "with_defects": 79.5}, "at 600 K": {"pure": 106, "with_defects": 59.0}, "with boundaries that limit free paths to 20 nm, at 300 K": {"pure": 21.3, "with_defects": 15.8}, "with boundaries that limit free paths to 100 nm, at 300 K": {"pure": 61.5, "with_defects": 32.7}, "with boundaries that limit free paths to 1000 nm, at 300 K": {"pure": 147, "with_defects": 57.0}}, "below_which_half_of_the_heat_is_carried_by_relaxation_times_at_300_K": {"frequency_THz": {"pure": 3.5}, "free_path_nm": {"pure": 350}}, "mean_scattering_rates_of_phonons_at_300_K_per_ns": {"1 THz": {"by_the_defects": 0.17, "by_their_mass_alone": 0.13, "by_their_bonds_alone": 0.043, "in_the_pure_crystal": 1.3}, "1.5 THz": {"by_the_defects": 0.99, "by_their_mass_alone": 0.82, "by_their_bonds_alone": 0.22, "in_the_pure_crystal": 2.2}, "2 THz": {"by_the_defects": 3.9, "by_their_mass_alone": 3.6, "by_their_bonds_alone": 0.7, "in_the_pure_crystal": 3.9}, "3 THz": {"by_the_defects": 50, "by_their_mass_alone": 67, "by_their_bonds_alone": 3.4, "in_the_pure_crystal": 12}, "4 THz": {"by_the_defects": 86, "by_their_mass_alone": 82, "by_their_bonds_alone": 12, "in_the_pure_crystal": 30}, "6 THz": {"by_the_defects": 47, "by_their_mass_alone": 32, "by_their_bonds_alone": 31, "in_the_pure_crystal": 27}}}, "lowest_resonance": {"frequency_THz": 3.5}, "the_guest's_neighbours": [{"to": "4 N", "distance_Å": 1.95, "stretching_constant_eV_per_Å2": 19.0}], "Ga's_neighbours_in_the_pure_crystal": [{"to": "4 N", "distance_Å": 1.95, "stretching_constant_eV_per_Å2": 8.2}], "principal_stiffnesses_against_moving_that_atom_alone_eV_per_Å2": {"Ta": [35.9, 40.2, 40.2], "Ga in the pure crystal": [18.7, 19.2, 19.2]}}, "HSE06": {"mean_conductivity_at_300_K_without_free_carriers_W_per_m_K": {"pure": 234, "1e17 per cm³": 234, "1e18 per cm³": 229, "1e19 per cm³": 193, "1e20 per cm³": 99.3, "1e21 per cm³": 33.5}, "defects_per_cm3_that_lower_it_by": {"a tenth": 4.9e+18, "half": 6.6e+19}, "with_1e20_defects_per_cm3": {"fall_at_300_K_percent": 58, "added_thermal_resistivity_at_300_K_m_K_per_kW": 5.8, "conductivity_at_300_K_with_part_of_the_scattering_W_per_m_K": {"the change of mass alone": 115, "the change of the bonds alone": 160}, "other_conductivities_W_per_m_K": {"across c, at 300 K": {"pure": 235, "with_defects": 100}, "along c, at 300 K": {"pure": 234, "with_defects": 97.3}, "at 200 K": {"pure": 390, "with_defects": 137}, "at 400 K": {"pure": 167, "with_defects": 79.9}, "at 600 K": {"pure": 104, "with_defects": 58.8}, "with boundaries that limit free paths to 20 nm, at 300 K": {"pure": 21.5, "with_defects": 15.8}, "with boundaries that limit free paths to 100 nm, at 300 K": {"pure": 60.9, "with_defects": 32.1}, "with boundaries that limit free paths to 1000 nm, at 300 K": {"pure": 144, "with_defects": 55.9}}, "below_which_half_of_the_heat_is_carried_by_relaxation_times_at_300_K": {"frequency_THz": {"pure": 3.4}, "free_path_nm": {"pure": 370}}, "mean_scattering_rates_of_phonons_at_300_K_per_ns": {"1 THz": {"by_the_defects": 0.17, "by_their_mass_alone": 0.12, "by_their_bonds_alone": 0.044, "in_the_pure_crystal": 1.2}, "1.5 THz": {"by_the_defects": 0.96, "by_their_mass_alone": 0.77, "by_their_bonds_alone": 0.23, "in_the_pure_crystal": 2.1}, "2 THz": {"by_the_defects": 3.8, "by_their_mass_alone": 3.4, "by_their_bonds_alone": 0.71, "in_the_pure_crystal": 3.9}, "3 THz": {"by_the_defects": 48, "by_their_mass_alone": 60, "by_their_bonds_alone": 3.5, "in_the_pure_crystal": 12}, "4 THz": {"by_the_defects": 93, "by_their_mass_alone": 92, "by_their_bonds_alone": 11, "in_the_pure_crystal": 30}, "6 THz": {"by_the_defects": 51, "by_their_mass_alone": 33, "by_their_bonds_alone": 33, "in_the_pure_crystal": 29}}}, "lowest_resonance": {"frequency_THz": 3.6}, "the_guest's_neighbours": [{"to": "4 N", "distance_Å": 1.94, "stretching_constant_eV_per_Å2": 19.4}], "Ga's_neighbours_in_the_pure_crystal": [{"to": "3 N", "distance_Å": 1.94, "stretching_constant_eV_per_Å2": 8.1}, {"to": "1 N", "distance_Å": 1.95, "stretching_constant_eV_per_Å2": 7.6}], "principal_stiffnesses_against_moving_that_atom_alone_eV_per_Å2": {"Ta": [36.9, 41.6, 41.6], "Ga in the pure crystal": [18.4, 19.4, 19.4]}}, "PBEsol": {"mean_conductivity_at_300_K_without_free_carriers_W_per_m_K": {"pure": 221, "1e17 per cm³": 220, "1e18 per cm³": 216, "1e19 per cm³": 182, "1e20 per cm³": 92.8, "1e21 per cm³": 30.9}, "defects_per_cm3_that_lower_it_by": {"a tenth": 4.9e+18, "half": 6.5e+19}, "with_1e20_defects_per_cm3": {"fall_at_300_K_percent": 58, "added_thermal_resistivity_at_300_K_m_K_per_kW": 6.2, "conductivity_at_300_K_with_part_of_the_scattering_W_per_m_K": {"the change of mass alone": 109, "the change of the bonds alone": 149}, "other_conductivities_W_per_m_K": {"across c, at 300 K": {"pure": 220, "with_defects": 93.4}, "along c, at 300 K": {"pure": 223, "with_defects": 91.7}, "at 200 K": {"pure": 367, "with_defects": 128}, "at 400 K": {"pure": 157, "with_defects": 74.8}, "at 600 K": {"pure": 97.0, "with_defects": 55.0}, "with boundaries that limit free paths to 20 nm, at 300 K": {"pure": 20.6, "with_defects": 15.2}, "with boundaries that limit free paths to 100 nm, at 300 K": {"pure": 58.6, "with_defects": 31.0}, "with boundaries that limit free paths to 1000 nm, at 300 K": {"pure": 138, "with_defects": 53.6}}, "below_which_half_of_the_heat_is_carried_by_relaxation_times_at_300_K": {"frequency_THz": {"pure": 3.4}, "free_path_nm": {"pure": 350}}, "mean_scattering_rates_of_phonons_at_300_K_per_ns": {"1 THz": {"by_the_defects": 0.19, "by_their_mass_alone": 0.14, "by_their_bonds_alone": 0.053, "in_the_pure_crystal": 1.3}, "1.5 THz": {"by_the_defects": 1.1, "by_their_mass_alone": 0.9, "by_their_bonds_alone": 0.27, "in_the_pure_crystal": 2.4}, "2 THz": {"by_the_defects": 4.5, "by_their_mass_alone": 4.1, "by_their_bonds_alone": 0.87, "in_the_pure_crystal": 4.1}, "3 THz": {"by_the_defects": 64, "by_their_mass_alone": 81, "by_their_bonds_alone": 4.3, "in_the_pure_crystal": 13}, "4 THz": {"by_the_defects": 75, "by_their_mass_alone": 65, "by_their_bonds_alone": 16, "in_the_pure_crystal": 33}, "6 THz": {"by_the_defects": 48, "by_their_mass_alone": 30, "by_their_bonds_alone": 33, "in_the_pure_crystal": 29}}}, "lowest_resonance": {"frequency_THz": 3.4}, "the_guest's_neighbours": [{"to": "4 N", "distance_Å": 1.95, "stretching_constant_eV_per_Å2": 19.0}], "Ga's_neighbours_in_the_pure_crystal": [{"to": "4 N", "distance_Å": 1.95, "stretching_constant_eV_per_Å2": 7.9}], "principal_stiffnesses_against_moving_that_atom_alone_eV_per_Å2": {"Ta": [35.0, 39.2, 39.2], "Ga in the pure crystal": [17.7, 18.4, 18.4]}}}, "agreement": "At 300 K, 1e20 of these defects per cm³ lower the mean conductivity by 58% in r²SCAN, 58% in HSE06 and 58% in PBEsol. So the methods agree closely on the added resistivity, whose largest value is 1.08 times the smallest. Beside that of the Ga that it replaces, the guest's mean stiffness is 104% higher in r²SCAN, 110% higher in HSE06 and 108% higher in PBEsol. In every method the change of mass alone scatters more than that of the bonds. The lowest resonance is at 3.5 THz in r²SCAN, 3.6 THz in HSE06 and 3.4 THz in PBEsol.", "structure": {"host": {"cell_in_Å": {"r²SCAN": {"a": 3.189, "c": 5.193}, "HSE06": {"a": 3.184, "c": 5.18}, "PBEsol": {"a": 3.181, "c": 5.182}}, "sites_in_r²SCAN": [["Ga", "2b", 0.3333, 0.6667, 0.0], ["N", "2b", 0.3333, 0.6667, 0.3768]], "starting_structure": "a calculated one from the Materials Project"}, "the_guest's_place_in_r²SCAN_as_fractions_of_the_cell": [0.333, 0.666, 0.993], "nearby_atoms_in_r²SCAN_in_Å_from_the_guest_with_x_along_a_and_y_in_the_plane_of_a_and_b": [["Ta", 0.0, 0.0, 0.0], ["N", 0.0, 0.0, 1.95], ["N", 1.61, -0.92, -0.61], ["N", 0.0, 1.85, -0.61], ["N", -1.61, -0.93, -0.61], ["N", 0.0, 0.0, -3.17], ["Ga", 1.62, -0.93, -2.64], ["Ga", 0.0, 1.87, -2.64], ["Ga", -1.62, -0.94, -2.64], ["Ga", -1.65, 2.81, 0.05], ["Ga", 1.61, -2.83, 0.05], ["Ga", 3.26, 0.02, 0.05], ["Ga", 1.65, 2.81, 0.05], ["Ga", -3.26, 0.02, 0.05], ["Ga", -1.61, -2.83, 0.05], ["Ga", 0.0, 1.9, 2.67], ["Ga", -1.65, -0.95, 2.67], ["Ga", 1.65, -0.95, 2.67]]}, "notes": {"on all the methods": ["These values are for this defect alone, spread at random, with no clusters or precipitates. The higher concentrations may be far more than the crystal can dissolve.", "A charged defect comes with free carriers or with other defects that balance its charge, and their own scattering is left out, as is any heat that carriers conduct. For a shallow dopant, the free carriers can scatter more than the dopant does.", "The charge's pull on the ions is included only within the supercell. In 16 tests in r²SCAN, carrying it on to 11 Å by Coulomb's law typically raised the added resistivity by about 10% (from −4 to +21%), so it's probably a little low here, unless other charges screen that pull. The rates at the lowest frequencies typically rose by half, and at most nearly threefold, while some others fell. In 56 more tests it moved the lowest resonance by over 10% in about a tenth, and at most by a factor of two.", "Spin–orbit coupling is left out.", "In r²SCAN, the added resistivity at 1e20 per cm³ changes by 1.7% without the finest mesh of wavevectors, by relaxation times, and by 0.28% if the second neighbours' own force constants come from the strain alone.", "In the small supercell, one k-point leaves a force of up to 0.16 eV/Å in r²SCAN on the structure that was relaxed with several. So the defect feels its periodic images strongly there, and the other methods' differences from r²SCAN are less sure.", "The pure crystal's own force constants and scattering rates were calculated once beforehand, in 599 core-hours, which the runs below leave out.", "VASP prints its BRMIX warning once in a charged cell's first, rough run, since that starts from neutral atoms' density. That one is harmless."]}, "run_times": ["r²SCAN relaxation in VASP, 3 runs (72 to 192 atoms): 880 to 2,467 s each on 32 vCPUs (AMD EPYC).", "r²SCAN relaxation in VASP (72 atoms): 131 s on 16 vCPUs (AMD EPYC).", "r²SCAN force constants in VASP, 2 runs (72 atoms): 1,795 to 1,978 s each on 16 vCPUs (AMD EPYC).", "the change in the force constants, and the supercell's stability, 4 runs: 1 to 2 s each on 4 vCPUs (AMD EPYC).", "r²SCAN force constants in VASP, 3 runs (192 atoms): 2,617 to 4,478 s each on 32 vCPUs (AMD EPYC).", "the T-matrix, and the Boltzmann equation in phono3py, 3 runs: 206 to 290 s each on 16 vCPUs (AMD EPYC, Intel Xeon).", "the scattering's phase shifts, for any resonances, 3 runs: 58 to 80 s each on 16 vCPUs (Intel Xeon).", "HSE06 relaxation in VASP (72 atoms): 904 s on 32 vCPUs (AMD EPYC).", "HSE06 force constants in VASP, 3 runs (72 atoms): 1,412 to 1,531 s each on 32 vCPUs (AMD EPYC).", "PBEsol relaxation in VASP (72 atoms): 135 s on 16 vCPUs (Intel Xeon).", "PBEsol force constants in VASP (72 atoms): 968 s on 16 vCPUs (AMD EPYC)."]}